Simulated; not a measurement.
{"material": "W(110) on RuSi(110) (caesium chloride structure)", "family": "metal films on silicides and a germanide", "design": {"metal": "W(110)", "substrate": "RuSi(110)"}, "interface": "W(110) on RuSi(110) (caesium chloride structure)", "metal_structure": "bcc", "model": "A clean film on a clean face, at 0 K. It is strained to a common cell with at least six of its atoms to a layer, and never to a smaller one or a multiple of that, even where the two lattices match, so it usually meets the face at many different sites. The work of adhesion is the work to part them, or twice the metal's surface energy if that is less. The contact angle follows from it by the Young–Dupré equation.", "method": "r²SCAN+rVV10 with PAW at 450 eV, in the DFT code. The learned potential PET-MAD searched for the face's reconstruction and the film's placing, and DFT relaxed the lowest that it found, with the ceramic's lower half held and the film's outer layers rigid. There is no dipole correction. Each material's crystal and surface energy, and an insulator's band edges, were calculated once beforehand, and aren't among this design's timed runs.", "check_against_measurements": {"summary": "No measurement of wetting was found for these crystals, so the values are unchecked. On insulating oxides and halides, the same method's changes were 0.73 J/m² off, against 0.84 for predicting none.", "properties": {}}, "work_of_adhesion_J_per_m2": 4.66, "work_to_part_J_per_m2": 4.66, "work_to_part_before_sides_relax_J_per_m2": 4.95, "work_to_part_by_PET_MAD_J_per_m2": 4.06, "given_back_as_sides_relax_J_per_m2": {"film": 0.09, "ceramic": 0.21}, "contact_angle_degrees": 79, "metal_surface_energy_J_per_m2": 3.91, "ceramic_surface_energy_mean_of_both_faces_J_per_m2": 2.08, "first_layer_above_highest_ceramic_atom_angstrom": 2.17, "first_layer_to_nearest_ceramic_atom": {"W–Si": {"least_angstrom": 2.45, "mean_angstrom": 2.65, "film_atoms": 15, "film_atoms_near_the_least": 13, "near_means_within_angstrom": 0.35}, "W–Ru": {"least_angstrom": 2.58, "mean_angstrom": 2.8, "film_atoms": 15, "film_atoms_near_the_least": 10, "near_means_within_angstrom": 0.35}}, "in_the_top_angstrom_of_a_cell_of_the_bare_face": "1 Si and 1 Ru", "area_angstrom2": 107.6, "film_principal_strains": [0.0297, -0.0137], "angle_as_laid_between_film_shortest_in_plane_bond_and_face_shortest_repeat_degrees": 30.5, "k_mesh": [3, 3, 1], "crystals": ["RuSi is indexed in Pm-3m, with a = 2.908 Å, as DFT relaxed it. It started from the Materials Project's entry mp-381, which PET-MAD relaxed first."], "structure_relaxed_by_PET_MAD": {"cell_angstrom": [[-4.113, 8.724, 0.0], [-8.225, -8.724, 0.0], [0.0, 0.0, 26.207]], "elements": ["Si", "Si", "Si", "Si", "Si", "Si", "Si", "Si", "Si", "Ru", "Ru", "Ru", "Ru", "Ru", "Ru", "Ru", "Ru", "Ru", "Si", "Si", "Si", "Si", "Si", "Si", "Si", "Si", "Si", "Ru", "Ru", "Ru", "Ru", "Ru", "Ru", "Ru", "Ru", "Ru", "Si", "Si", "Si", "Si", "Si", "Si", "Si", "Si", "Si", "Ru", "Ru", "Ru", "Ru", "Ru", "Ru", "Ru", "Ru", "Ru", "Si", "Si", "Si", "Si", "Si", "Si", "Si", "Si", "Si", "Ru", "Ru", "Ru", "Ru", "Ru", "Ru", "Ru", "Ru", "Ru", "W", "W", "W", "W", "W", "W", "W", "W", "W", "W", "W", "W", "W", "W", "W", "W", "W", "W", "W", "W", "W", "W", "W", "W", "W", "W", "W", "W", "W", "W", "W", "W", "W", "W", "W", "W", "W", "W", "W", "W", "W", "W", "W", "W", "W", "W", "W", "W", "W", "W", "W", "W", "W", "W", "W", "W", "W", "W", "W", "W"], "positions_angstrom": [[-10.279, -4.359, 5.5], [-6.166, -1.45, 5.5], [-10.279, -1.45, 5.5], [-2.054, 1.458, 5.5], [-6.166, 1.458, 5.5], [-10.279, 1.458, 5.5], [-6.166, 4.366, 5.5], [-6.166, -4.359, 5.5], [-2.054, -1.45, 5.5], [-8.225, -5.818, 5.63], [-4.112, -2.909, 5.63], [-8.225, -2.909, 5.63], [-12.337, -0.001, 5.63], [-4.112, -0.001, 5.63], [-8.225, -0.001, 5.63], [-4.112, 2.907, 5.63], [-8.225, 2.907, 5.63], [-4.112, 5.815, 5.63], [-8.225, -4.362, 7.602], [-4.113, -1.454, 7.602], [-8.225, -1.454, 7.602], [-8.225, -7.27, 7.602], [-4.113, 1.454, 7.602], [-8.225, 1.454, 7.602], [-4.113, 4.362, 7.602], [-4.113, -4.362, 7.602], [-4.113, 7.27, 7.602], [-2.056, 2.908, 7.602], [-6.169, -2.908, 7.602], [-10.282, -2.908, 7.602], [-2.056, 0.0, 7.602], [-6.169, -0.0, 7.602], [-10.282, -0.0, 7.602], [-6.169, 2.908, 7.602], [-6.169, -5.816, 7.602], [-6.169, 5.816, 7.602], [-2.069, 4.376, 9.623], [-6.147, -1.49, 9.656], [-10.305, -1.415, 9.656], [-2.066, 1.495, 9.694], [-6.159, 1.438, 9.623], [-10.291, 1.434, 9.635], [-6.161, 4.325, 9.694], [-6.161, -4.34, 9.631], [-2.057, -1.455, 9.652], [-8.252, -5.824, 9.63], [-4.159, -2.909, 9.644], [-8.181, -2.888, 9.617], [0.046, 0.008, 9.646], [-4.104, 0.006, 9.685], [-8.272, -0.009, 9.618], [-4.11, 2.912, 9.68], [-8.203, 2.924, 9.635], [-4.123, 5.818, 9.681], [-8.191, -4.367, 11.483], [-4.134, -1.308, 11.774], [-8.228, -1.456, 11.778], [-8.228, -7.251, 11.823], [-4.019, 1.381, 11.886], [-8.268, 1.469, 11.495], [-4.208, 4.429, 11.889], [-8.223, 4.336, 11.826], [-4.097, 7.123, 11.766], [-2.07, 3.046, 11.741], [-6.172, -2.97, 11.791], [-10.201, -2.844, 11.623], [-1.952, 0.033, 11.639], [-6.258, -0.069, 11.625], [-10.276, 0.057, 11.792], [-6.152, 2.769, 11.735], [-6.178, -5.816, 11.618], [-6.276, 5.784, 11.637], [-10.984, 7.006, 14.038], [-8.218, 6.334, 14.024], [-12.37, 4.658, 13.916], [-9.606, 4.071, 14.046], [-6.888, 3.571, 14.061], [-13.677, 2.216, 14.063], [-10.95, 1.718, 14.043], [-8.19, 1.118, 13.925], [-9.574, 9.332, 14.051], [-15.163, -0.033, 14.087], [-12.345, -0.543, 14.024], [-9.578, -1.22, 14.039], [-13.626, -2.902, 14.088], [-15.098, 5.178, 14.047], [-16.452, 2.895, 14.03], [-11.654, 8.432, 16.236], [-8.928, 7.831, 16.256], [-13.02, 6.081, 16.234], [-10.294, 5.513, 16.244], [-7.541, 4.938, 16.261], [-14.381, 3.749, 16.246], [-11.647, 3.185, 16.236], [-8.914, 2.604, 16.238], [-6.18, 2.038, 16.246], [-15.77, 1.443, 16.266], [-13.019, 0.85, 16.262], [-10.267, 0.275, 16.244], [-14.392, -1.469, 16.262], [-11.631, -2.043, 16.256], [-13.014, -4.378, 16.265], [-10.966, 6.964, 18.471], [-8.224, 6.383, 18.471], [-12.337, 4.638, 18.471], [-9.595, 4.056, 18.471], [-6.854, 3.475, 18.471], [-13.708, 2.311, 18.471], [-10.966, 1.73, 18.471], [-8.224, 1.148, 18.471], [-9.595, 9.291, 18.471], [-15.079, -0.015, 18.471], [-12.337, -0.597, 18.471], [-9.595, -1.178, 18.471], [-13.708, -2.923, 18.471], [-15.079, 5.219, 18.471], [-16.45, 2.893, 18.471], [-11.652, 8.418, 20.706], [-8.91, 7.837, 20.706], [-13.023, 6.092, 20.706], [-10.281, 5.51, 20.706], [-7.539, 4.929, 20.706], [-14.394, 3.765, 20.706], [-11.652, 3.184, 20.706], [-8.91, 2.602, 20.706], [-6.168, 2.021, 20.706], [-15.764, 1.439, 20.706], [-13.023, 0.857, 20.706], [-10.281, 0.276, 20.706], [-14.394, -1.469, 20.706], [-11.652, -2.051, 20.706], [-13.023, -4.377, 20.706]]}, "structure_relaxed_by_DFT": {"cell_angstrom": [[-4.113, 8.724, 0.0], [-8.225, -8.724, 0.0], [0.0, 0.0, 26.207]], "elements": ["Si", "Si", "Si", "Si", "Si", "Si", "Si", "Si", "Si", "Ru", "Ru", "Ru", "Ru", "Ru", "Ru", "Ru", "Ru", "Ru", "Si", "Si", "Si", "Si", "Si", "Si", "Si", "Si", "Si", "Ru", "Ru", "Ru", "Ru", "Ru", "Ru", "Ru", "Ru", "Ru", "Si", "Si", "Si", "Si", "Si", "Si", "Si", "Si", "Si", "Ru", "Ru", "Ru", "Ru", "Ru", "Ru", "Ru", "Ru", "Ru", "Si", "Si", "Si", "Si", "Si", "Si", "Si", "Si", "Si", "Ru", "Ru", "Ru", "Ru", "Ru", "Ru", "Ru", "Ru", "Ru", "W", "W", "W", "W", "W", "W", "W", "W", "W", "W", "W", "W", "W", "W", "W", "W", "W", "W", "W", "W", "W", "W", "W", "W", "W", "W", "W", "W", "W", "W", "W", "W", "W", "W", "W", "W", "W", "W", "W", "W", "W", "W", "W", "W", "W", "W", "W", "W", "W", "W", "W", "W", "W", "W", "W", "W", "W", "W", "W", "W"], "positions_angstrom": [[-10.279, -4.359, 5.5], [-6.166, -1.45, 5.5], [-10.279, -1.45, 5.5], [-2.054, 1.458, 5.5], [-6.166, 1.458, 5.5], [-10.279, 1.458, 5.5], [-6.166, 4.366, 5.5], [-6.166, -4.359, 5.5], [-2.054, -1.45, 5.5], [-8.225, -5.818, 5.63], [-4.112, -2.909, 5.63], [-8.225, -2.909, 5.63], [-12.337, -0.001, 5.63], [-4.112, -0.001, 5.63], [-8.225, -0.001, 5.63], [-4.112, 2.907, 5.63], [-8.225, 2.907, 5.63], [-4.112, 5.815, 5.63], [-8.225, -4.362, 7.602], [-4.113, -1.454, 7.602], [-8.225, -1.454, 7.602], [-8.225, -7.27, 7.602], [-4.113, 1.454, 7.602], [-8.225, 1.454, 7.602], [-4.113, 4.362, 7.602], [-4.113, -4.362, 7.602], [-4.113, 7.27, 7.602], [-2.056, 2.908, 7.602], [-6.169, -2.908, 7.602], [-10.282, -2.908, 7.602], [-2.056, 0.0, 7.602], [-6.169, 0.0, 7.602], [-10.282, 0.0, 7.602], [-6.169, 2.908, 7.602], [-6.169, -5.816, 7.602], [-6.169, 5.816, 7.602], [-2.07, 4.381, 9.608], [-6.144, -1.49, 9.65], [-10.304, -1.415, 9.649], [-2.068, 1.494, 9.672], [-6.156, 1.437, 9.609], [-10.289, 1.441, 9.626], [-6.158, 4.327, 9.674], [-6.16, -4.347, 9.623], [-2.056, -1.452, 9.622], [-8.25, -5.823, 9.638], [-4.155, -2.92, 9.634], [-8.174, -2.884, 9.623], [0.044, 0.016, 9.635], [-4.119, -0.002, 9.666], [-8.276, -0.018, 9.625], [-4.11, 2.911, 9.621], [-8.202, 2.917, 9.642], [-4.106, 5.822, 9.666], [-8.199, -4.374, 11.495], [-4.14, -1.308, 11.775], [-8.224, -1.451, 11.792], [-8.242, -7.279, 11.818], [-4.031, 1.39, 11.852], [-8.253, 1.474, 11.507], [-4.192, 4.423, 11.853], [-8.204, 4.371, 11.822], [-4.085, 7.13, 11.762], [-2.114, 3.026, 11.706], [-6.154, -2.96, 11.769], [-10.206, -2.876, 11.627], [-1.978, 0.012, 11.602], [-6.243, -0.029, 11.627], [-10.295, 0.051, 11.773], [-6.104, 2.798, 11.698], [-6.174, -5.814, 11.643], [-6.247, 5.812, 11.603], [-10.967, 7.013, 14.02], [-8.193, 6.322, 14.003], [-12.349, 4.668, 13.923], [-9.603, 4.054, 14.033], [-6.872, 3.534, 14.05], [-13.69, 2.248, 14.048], [-10.955, 1.733, 14.033], [-8.209, 1.111, 13.931], [-9.56, 9.304, 14.044], [-15.123, -0.049, 14.058], [-12.367, -0.535, 14.003], [-9.595, -1.227, 14.02], [-13.662, -2.894, 14.057], [-15.111, 5.206, 14.042], [-16.45, 2.894, 14.008], [-11.66, 8.43, 16.216], [-8.925, 7.83, 16.231], [-13.013, 6.078, 16.214], [-10.286, 5.512, 16.225], [-7.544, 4.931, 16.244], [-14.382, 3.758, 16.216], [-11.647, 3.189, 16.21], [-8.913, 2.595, 16.212], [-6.177, 2.028, 16.218], [-15.764, 1.438, 16.237], [-13.016, 0.854, 16.245], [-10.275, 0.273, 16.226], [-14.392, -1.47, 16.24], [-11.636, -2.046, 16.23], [-13.021, -4.378, 16.238], [-10.965, 6.964, 18.446], [-8.224, 6.382, 18.446], [-12.336, 4.637, 18.446], [-9.594, 4.056, 18.446], [-6.853, 3.474, 18.446], [-13.707, 2.311, 18.446], [-10.965, 1.729, 18.446], [-8.224, 1.148, 18.446], [-9.594, 9.29, 18.446], [-15.078, -0.016, 18.446], [-12.336, -0.597, 18.446], [-9.594, -1.179, 18.446], [-13.707, -2.924, 18.446], [-15.078, 5.219, 18.446], [-16.449, 2.893, 18.446], [-11.651, 8.418, 20.681], [-8.909, 7.836, 20.681], [-13.022, 6.092, 20.681], [-10.28, 5.51, 20.681], [-7.538, 4.928, 20.681], [-14.393, 3.765, 20.681], [-11.651, 3.183, 20.681], [-8.909, 2.602, 20.681], [-6.167, 2.02, 20.681], [-15.764, 1.438, 20.681], [-13.022, 0.857, 20.681], [-10.28, 0.275, 20.681], [-14.393, -1.47, 20.681], [-11.651, -2.051, 20.681], [-13.022, -4.378, 20.681]]}, "notes_on_the_results": {"warnings": ["The ceramic itself would cleave for less than the work of adhesion, at 4.16 J/m²."]}, "run_times": ["search of a film's placings with PET-MAD (132 atoms): 63 s on 16 vCPUs (AMD EPYC).", "r²SCAN+rVV10 relaxation of a slab, 5 runs (60 to 132 atoms): 41 to 222 s each on 16 vCPUs (AMD EPYC)."]}